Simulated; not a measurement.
{"formula": "C24H26Cl14N4Si", "space_group": "C2/m", "property": "band gap", "method": {"name": "HSE06, without phonons or spin–orbit coupling, but for the values that name the coupling", "program": "dft", "known_error": ""}, "notes": ["Coordinates of k are in the reciprocal axes of the conventional cell."], "structure": {"cell": {"a": 10.425, "b": 14.852, "c": 12.056, "beta": 100.97}, "sites": [["N", "4g", 0, 0.1326, 0], ["N", "4i", 0.1321, 0, 0.1411], ["H", "4g", 0, 0.3917, 0], ["H", "4i", -0.0102, 0, 0.2391], ["H", "4i", 0.1047, 0, 0.9331], ["H", "4i", 0.151, 0, 0.4219], ["H", "4i", 0.2843, 0, 0.0527], ["H", "4i", 0.3889, 0, 0.4154], ["H", "4i", 0.4574, 0, 0.2263], ["H", "8j", 0.15, 0.3051, 0.8997], ["H", "8j", 0.1461, 0.1372, 0.906], ["H", "8j", 0.1878, 0.3813, 0.2554], ["Si", "2a", 0, 0, 0], ["C", "4g", 0, 0.3188, 0], ["C", "4i", 0.0944, 0, 0.2417], ["C", "4i", 0.1843, 0, 0.3421], ["C", "4i", 0.2602, 0, 0.1367], ["C", "4i", 0.3166, 0, 0.338], ["C", "4i", 0.3553, 0, 0.234], ["C", "8j", 0.082, 0.1781, 0.9467], ["C", "8j", 0.0838, 0.2711, 0.9448], ["C", "8j", 0.2203, 0.3338, 0.3244], ["Cl", "4i", 0.3373, 0, 0.859], ["Cl", "8j", 0.1129, 0.1437, 0.6207], ["Cl", "8j", 0.124, 0.3504, 0.4289], ["Cl", "8j", 0.2009, 0.2221, 0.2715]], "relaxed_in": "r²SCAN+rVV10", "starting_structure": "a measured one from the Crystallography Open Database"}, "values": {"band_gap_eV": 3.88, "gap_type": "direct", "valence_top_at": "zone-boundary point k = (0.5, 0.5, 0)", "conduction_bottom_at": "zone-boundary point k = (0.5, 0.5, 0)", "least_direct_gap_eV": 3.88, "band_gap_with_spin_orbit_eV": 3.87}, "ground_state": {"method": "r²SCAN+rVV10", "program": "dft", "energy_above_hull_meV_per_atom": 312, "band_gap_eV": 2.93, "magnetic_order": "none"}, "notes_on_the_results": {"notes": ["The valence bands are as high at the zone-boundary point k = (0.5, 0.5, −0.5), to within 0.01 eV.", "The gap with spin–orbit coupling is HSE06's, less the 0.01 eV that the coupling takes from the gap in r²SCAN on this structure."]}, "run_times": {"this_property": ["HSE06 single point with band energies (69 atoms, 8 k-points, bands at 3 k-points): 35 s on 32 vCPUs (Intel Xeon).", "r²SCAN single point, 2 runs (69 atoms): 9 s (12 k-points) and 36 s (45 k-points) on 16 vCPUs (Intel Xeon).", "r²SCAN single point with band energies, 2 runs (69 atoms, 12 k-points): 37 s (bands at 31 k-points) and 73 s (bands at 58 k-points) on 16 vCPUs (Intel Xeon).", "r²SCAN+SOC single point with band energies (69 atoms, 12 k-points, with a search for the band edges over many further k-points): 77 s on 16 vCPUs (Intel Xeon).", "Together these used 81 vCPU-minutes.", "Of these, the runs added for a study of the band edges with spin–orbit coupling (methods run: r²SCAN, r²SCAN+SOC) used 62 vCPU-minutes.", "A calculation may also rest on runs that weren't added for it."]}}